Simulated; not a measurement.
{"formula": "CuFeSe2", "space_group": "P-42m", "property": "relaxed structure and ground state", "method": {"name": "revPBE", "program": "dft", "in_general": "The crystal is relaxed with density functional theory in a plane-wave PAW code, using revPBE, a GGA functional, with spin. DFT starts from a learned potential's guess (PET-MAD or PET-OMat) where that lies near the starting structure, and from the starting structure too where the guess goes far. A few collinear magnetic orders are tried wherever a moment survives, and the relaxation keeps the starting symmetry unless such an order lowers it. All this is at 0 K, for perfectly ordered crystals, without zero-point energy, spin–orbit coupling, a Hubbard U or long-range dispersion forces.", "caveats": ["X-rays barely tell Cu from Fe. Here Fe is on two sites in equal numbers, as Mössbauer spectra show. The structure was published in P-42c, but lies within 0.1 Å of one in P-42m with half the cell."]}, "caution": "Some of these results are doubtful; see the notes after them.", "values": {"volume_Å3_per_atom": 22.56, "density_g_per_cm3": 5.1, "formation_energy_eV_per_atom": -0.276, "band_gap_eV": 0.11, "least_direct_gap_eV": 0.46, "magnetic_order": "antiferromagnetic", "net_spin_moment_μB_per_formula_unit": 0.0, "largest_atomic_spin_moment_μB": 2.92}, "structure": {"cell": {"a": 5.687, "c": 5.581}, "sites": [["Cu", "2e", 0.5, 0, 0], ["Fe", "1a", 0, 0, 0], ["Fe", "1c", 0, 0, 0.5], ["Se", "4n", 0.2422, 0.2422, 0.2539]], "relaxed_in": "revPBE", "starting_structure": "a guess, made by exchanging Cu and Fe in an entry of the Crystallography Open Database", "before_relaxation": {"space_group": "P-42c", "cell": {"a": 5.53, "c": 11.049}, "sites": [["Fe", "2a", 0, 0, 0.25], ["Fe", "2e", 0, 0, 0], ["Cu", "4m", 0, 0.5, 0.0001], ["Se", "8n", 0.2487, 0.2597, 0.1254]]}}, "notes_on_the_results": {"notes": ["Relaxed CuFeSe₂: space group P-42m, 8 atoms in the primitive cell, 22.56 Å³ per atom, 5.10 g/cm³", "The crystal began in space group P-42c with 16 atoms in the primitive cell, and ended within 0.03 Å of this higher symmetry.", "Neighbours: Cu has 4 Se at 2.46 Å and 2 Fe at 2.84 Å [CuSe₄ tetrahedron]. Fe1 has 4 Se at 2.41 Å, 2 Fe at 2.79 Å and 4 Cu at 2.84 Å [FeSe₄ tetrahedron]. Fe2 has 4 Se at 2.38 Å and 2 Fe at 2.79 Å [FeSe₄ tetrahedron]. Se has 2 Fe at 2.38 and 2.41 Å and 2 Cu at 2.46 Å.", "DFT ends in this structure both from the starting structure and from a learned potential's guess.", "Formation energy: −0.276 eV per atom, from fcc Cu (space group Fm-3m), ferromagnetic bcc Fe (space group Im-3m) and trigonal Se (space group P3_121).", "Magnetism: undecided, since the states that were compared may fill their orbitals differently. The results here are for the one that ends lowest, which is antiferromagnetic, with no net moment. Spins are opposed in all of the Fe1–Fe2 pairs at 2.79 Å. The spins form alternating (102) layers, 2.5 Å apart. The moments within atomic spheres, whose radii are about 0.4 of each atom's shortest bond and so grow with it, are Fe2 ±2.92; Fe1 ±2.83; Cu ±0.05 and 0.00 μB.", "This is the lowest state found from 12 collinear starts. On the structure relaxed from parallel spins, rougher runs with fewer k-points give the states these energies in meV per Fe, by the share of pairs that are opposed: this order (all of Fe1–Fe2 at 2.79 Å, none of Fe2–Fe2 at 5.58 Å and half at 5.70 Å), −331; all of Fe1–Fe2 at 2.79 Å, none of Fe2–Fe2 at 5.58 Å and all at 5.70 Å, −329; all of Fe1–Fe2 at 2.79 Å, none of Fe2–Fe2 at 5.58 Å and none at 5.70 Å, −327; parallel, 0. With each relaxed and with the full k-points, this state lies 336 meV per Fe below parallel spins. The list leaves out further states, from −150 up.", "This order drops a symmetry axis through the Fe ions, whose partly filled d level can then take a filling of its orbitals that parallel spins may have missed. So its difference from parallel spins may not be a coupling of the spins and isn't counted as one, and the order is in doubt.", "Band gap (revPBE): 0.11 eV, indirect. The least direct gap is 0.46 eV. That is in the zone of the magnetic cell, which is twice as large as the crystal's primitive cell and folds its bands."], "on_the_method": {"caveats": ["This order drops a symmetry axis through the Fe ions, whose partly filled d level can then take a filling of its orbitals that parallel spins may have missed. So its difference from parallel spins may not be a coupling of the spins and isn't counted as one, and the order is in doubt."]}}, "run_times": {"this_calculation": ["The learned potential PET-OMat, first guess at the structure, which DFT may not use (16 atoms): 8 s on 4 vCPUs (Intel Xeon).", "revPBE single point, 11 runs (16 atoms): from 17 s (32 k-points, spin-polarised) to 82 s (100 k-points, spin-polarised, light settings) on 4 vCPUs (AMD EPYC), summing to 8.4 min.", "revPBE single point, 11 runs (spin-polarised): from 16 s (16 atoms, 288 k-points) to 92 s (32 atoms, 64 k-points, light settings) on 16 vCPUs, summing to 8.4 min.", "revPBE relaxation, 5 runs (spin-polarised): from 15 s (16 atoms, 75 k-points, 5 steps) to 80 s (16 atoms, 128 k-points, 7 steps) on 16 vCPUs, summing to 4.2 min.", "revPBE relaxation (16 atoms, 100 k-points, 7 steps): 37 s on 4 vCPUs (AMD EPYC).", "revPBE single point with band energies, 2 runs (16 atoms, 120 k-points, spin-polarised): 25 s (bands at 21 k-points) and 74 s (bands at 86 k-points) on 16 vCPUs (AMD EPYC).", "Together these used 4.4 vCPU-hours."]}}